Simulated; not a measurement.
{"formula": "Fr2NaAs", "space_group": "P6_3/mmc", "property": "relaxed structure and formation energy", "method": {"name": "r²SCAN+rVV10", "program": "our DFT code", "known_error": "On compounds with a large volume per atom in our tests, it missed measured formation enthalpies by 0.06 eV per atom and volumes by 1.7% on average."}, "notes": ["The values with spin–orbit coupling rest on a further run, with no atom moved. All the others leave it out. In our tests on six compounds, our DFT code and VASP differed by 0.01 eV per atom on average in the coupling's effect on the formation energy.", "The hull is built from a list of measured and predicted phases of these elements, in the same method. Most of those were relaxed by a learned potential and then loosely by DFT, which in a few left the potential's cell as it was.", "Our list of phases has no other structure of this formula, so none was compared.", "Nearly all the compounds of Fr from which the hull is built are copies of like elements' compounds, so a missing competing phase is likelier than usual.", "Francium has no stable isotope, so this crystal is radioactive.", "Its two gaps alone don't show whether spin–orbit coupling has inverted the bands."], "caution": "Some of these results are doubtful; see the notes after them.", "values": {"formation_energy_eV_per_atom": -0.437, "energy_above_hull_meV_per_atom": 3, "band_gap_eV": 0.15, "gap_is_direct": false, "least_direct_gap_eV": 0.25, "density_g_per_cm3": 5.21, "volume_Å3_per_atom": 43.33, "magnetic_order": "none", "formation_energy_with_spin_orbit_eV_per_atom": -0.448, "band_gap_with_spin_orbit_eV": 0.07, "least_direct_gap_with_spin_orbit_eV": 0.18, "dimensions_of_bonding": 3, "is_polar": false, "nearest_neighbours_Å": {"Na–As": 3.05, "Fr–Na": 3.72}, "neighbours": {"Fr": "3 Na at 3.72 Å, 3 As at 3.72 Å and 4 Fr (3 at 4.20 and 1 at 4.26 Å)", "Na": "3 As at 3.05 Å and 6 Fr at 3.72 Å [NaAs₃ trigonal plane]", "As": "3 Na at 3.05 Å and 6 Fr at 3.72 Å"}, "lowest_mixture_of_other_formulas": [{"formula": "Fr3As", "space_group": "P6_3cm", "share_of_atoms": 0.667, "formation_energy_eV_per_atom": -0.389, "structure_is_by_analogy": true}, {"formula": "Na3As", "space_group": "P6_3/mmc", "share_of_atoms": 0.333, "formation_energy_eV_per_atom": -0.544, "structure_is_from": "the Materials Project"}], "energy_above_that_mixture_meV_per_atom": 3}, "structure": {"cell": {"a": 5.291, "c": 14.299}, "sites": [["Fr", "4f", "1/3", "2/3", 0.601], ["Na", "2b", 0, 0, 0.25], ["As", "2c", "1/3", "2/3", 0.25]], "relaxed_in": "r²SCAN+rVV10", "before_relaxation": {"source": "a guess, made by putting other elements into another crystal's structure, with its cell estimated from like compounds, by learned potentials and a fit to DFT's volumes", "space_group": "P6_3/mmc", "cell": {"a": 5.426, "c": 13.869}, "sites": [["Fr", "4f", "1/3", "2/3", 0.5991], ["Na", "2b", 0, 0, 0.25], ["As", "2c", "1/3", "2/3", 0.25]]}}, "notes_on_the_results": {"notes": ["DFT reaches this structure both by itself and after a learned potential has taken the relaxation's first steps. No distortion of lower symmetry was looked for, except any that an order of spins or orbitals brings, so the crystal may be unstable against one.", "With a gap as narrow as this crystal's, r²SCAN+rVV10 can put the wrong valley lowest, as it does in Ge.", "Through its 3 As, Na shares corners with 6 Na (Na–As–Na 120°). That count leaves out Fr.", "The formation energy is relative to bcc Fr (a calculated form, as the solid has never been made), bcc Na and grey As.", "The relaxed crystal is itself among the listed phases, one built by analogy with a form of K₂NaAs.", "No moments survive from a start with parallel spins.", "The band gap is indirect, from H to Γ. The least direct gap lies at Γ.", "In r²SCAN+rVV10, a gap as narrow as this crystal's is often half the real one, or less."]}, "run_times": {"relaxation_and_ground_state": ["The learned potential PET-MAD, first guess at the structure, which DFT may not use (8 atoms): 11 s on 4 vCPUs (Intel Xeon).", "Our DFT code, r²SCAN+rVV10 single point, 5 runs (8 atoms, 50 k-points): from 13 s (light settings) to 2.0 min (spin-polarised) on 4 vCPUs (Intel Xeon), summing to 5.1 min.", "Our DFT code, r²SCAN+rVV10 relaxation, 2 runs (8 atoms): 18 s (147 k-points, 3 steps) and 2.8 min (98 k-points, 15 steps) on 16 vCPUs (Intel Xeon).", "Our DFT code, r²SCAN+rVV10 relaxation, 2 runs (8 atoms, 6 steps): 2.4 min (50 k-points) and 2.5 min (72 k-points) on 4 vCPUs (Intel Xeon).", "Our DFT code, r²SCAN+rVV10 single point with band energies (8 atoms, 108 k-points, bands at 49 k-points): 9 s on 16 vCPUs (AMD EPYC).", "Our DFT code, r²SCAN+rVV10 single point with band energies (8 atoms, 108 k-points, bands at 12 k-points): 41 s on 4 vCPUs (Intel Xeon).", "Our DFT code, r²SCAN+rVV10+SOC single point with band energies, 2 runs (8 atoms, 50 k-points): 47 s (bands at 8 k-points) and 2.2 min (with a search for the band edges over many further k-points) on 16 vCPUs (Intel Xeon).", "Together these used 2.4 vCPU-hours."]}}